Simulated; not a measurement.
{"property": "core-level binding energies and their shifts (XPS)", "surface": "bare C54-TiSi₂(001)", "species": "N (nitrogen atom), adsorbed whole. It is bonded to 2 Si and 2 Ti of the surface.", "structure_from": "r²SCAN+rVV10 in our DFT code relaxed it, after a search with a learned potential. It's the lowest structure found in which the adsorbate stays whole, and its reactions, which may lead lower, weren't searched for. In that functional it lies at -6.68 eV from the clean slab and the free adsorbate.", "series": ["Core levels after adsorption of single atoms on bare C54-TiSi₂(001), changing the element", "Core levels after adsorption of NHx on bare C54-TiSi₂(001), changing the number of H", "Core levels after adsorption of N on bare silicides and aluminides, changing the compound"], "slab": "The slab was cut from the bulk crystal, with 4 atomic layers. The lowest 2 are held at the bulk's places. Here its cell has 32 Ti, 64 Si and N in all, on 1.57 nm², which makes 0.64 of the added species per nm². This four-layer slab takes a slight (2×1) distortion, which is calculated and not a measured one. The clean face is metastable, as a rearranged form of a slab of 96 atoms lies about 1.1 eV lower in r²SCAN+rVV10.", "definition": "A binding energy is the energy that takes one electron out of that atom's core shell, with the other electrons relaxed and the nuclei held, as in the main line of an X-ray photoelectron spectrum (XPS). It counts from the Fermi level. For a shift from a gas, the clean face's work function is added. A shift is this line less the other, so that a positive one is a higher binding energy. Its initial-state part is the change in the depth of the shell's Kohn–Sham level without a hole, and its final-state part is the rest, which is negative where the hole is better screened. Satellites, multiplets and vibrations are left out.", "method": "Plane-wave PAW DFT in VASP 6.6.1, in r²SCAN, RPBE and PBEsol, all on that one structure, with a cutoff of 450 eV, real-space projectors, Gaussian smearing of 0.15 eV, a Γ-centred 3×3 mesh, and the Coulomb kernel cut off across the vacuum. The PAW files are Ti_sv, Si_GW and N_GW. Each energy is the difference of two self-consistent total energies, with and without the hole (ΔSCF). The hole is spherical and has no spin, and the rest of the core is frozen. The runs have no spin. The electron goes to the Fermi level. Our own classical correction, for a charge and its mirror image with the calculated dipole, takes out the repulsion of the hole's periodic images. Charges are Bader's, from critic2, and count the hole's own. They're only a rough guide to a shift, since a hole makes its atom's basin swell, and the border between two atoms of one element moves easily. So a species' gain of Bader electrons overstates what the hole draws from the slab, most of all where its atom is bonded to the surface. A bond here is a distance within about 0.4 Å of the sum of two covalent radii.", "scale": "The calculation gives only differences, so each functional is made to match one measured line of each element, which no shift depends on: N 1s at 405.52 eV in NH3 gas (as given by Jana and Herbert, 2023); Ti 2p3/2 at 453.8 eV from the Fermi level in titanium (as given by the X-Ray Data Booklet); Si 2p3/2 at 107.1 eV in SiH4 gas (our estimate from the 107.3 eV that Ozaki et al., 2016 give for Si 2p, which we take for the doublet's centre).", "known_errors": "Our lab check was on faces of metals, clean and with atoms or small molecules. r²SCAN missed 19 measured shifts of the substrate's own top atoms by 0.07 eV on average, or 20% of their mean size (RPBE by 0.06 eV and PBEsol by 0.06 eV), and by 0.1 at most, and had the right sign in 15 of the 15 of 0.2 eV or more. It missed 34 binding energies by 0.20 eV on average, or 0.05% (RPBE by 0.26 eV and PBEsol by 0.27 eV), and by 0.7 at most. In a change of those from one species or surface to another it missed by 0.29 eV, or 23% of the changes' mean size. That met our own marks. It had no case like this one, with such a species on this sort of substrate, so these values' errors may be larger. The scale of Ti is set in a metallic crystal, and carries over to other materials less well. On such scales r²SCAN's binding energies of gases were off from measurements by -0.1 to +0.1 eV for Sn, -1.2 to -0.3 eV for Ti, -1.1 to -0.3 eV for Cr, +0.3 to +0.4 eV for Fe and +0.2 to +0.9 eV for Co (at most 0.3%), and no other element was tested. A distance between such a line and another element's has that error too, and shifts between like compounds should be surer. On the molecules by which we chose the PAW files, r²SCAN's shifts differed on average from those of all-electron PySCF, whose whole core relaxes, by 0.04 eV for N (1%; 8 molecules; 0.02 eV in the final-state part alone), 0.09 eV for Ti (3%; 3 molecules; 0.10 eV in the final-state part alone) and 0.18 eV for Si (7%; 6 molecules; 0.11 eV in the final-state part alone). In tests on Al, Cu or Ru, a line moved by 0.02 eV on average and 0.07 at most with the holes twice as far apart, at the same coverage (6 holes, in PBEsol); by 0.01 eV on average and 0.02 at most with a finer k-mesh (6 holes, in PBEsol); by 0.04 eV on average and 0.14 at most with a cutoff of 600 eV and exact projectors (6 holes, in r²SCAN). At the top of a tall species the holes' distance moved one by 0.11 eV. No thicker slab of a metal was tested. No shift of a surface species from a free molecule was checked against measurements, and such a one also has the error of the face's vacuum level. The lines are for this coverage, and include the field of the species in the other cells. In three PBEsol tests outside metals, a quarter of the coverage moved a line by 0.14 to 0.37 eV, or 14 to 27% of the species' change to the vacuum level. A line also depends on its structure: bonds 0.02 Å shorter moved one molecule's Hf 4f by 0.22 eV.", "substrate": {"about": "Its own lines are of a hole in a supercell of 108 atoms of the bulk crystal, at the slab's calculated lattice. The scales' crystals have lattices of their own, so even a pure metal's line can differ a little from the one that sets its scale.", "binding_energy_eV": {"Ti 2p3/2": {"r²SCAN": 453.35, "RPBE": 453.39, "PBEsol": 453.36}, "Si 2p3/2": {"r²SCAN": 98.97, "RPBE": 99.08, "PBEsol": 99.16}}, "clean_face's_work_function_eV": {"r²SCAN": 3.76, "RPBE": 3.66, "PBEsol": 3.84}, "work_function_with_the_species_in_r²SCAN_eV": 3.84}, "lines": [{"line": "N 1s", "atom": "N1", "which_is": "N, bonded to 2 Si and 2 Ti of the surface", "atoms_like_it_with_itself": 1, "bond_lengths_ang": {"surface Si": [1.75, 1.75], "surface Ti": [2.28, 2.48]}, "height_over_the_clean_face's_outermost_heavy_atom_ang": 0.8, "binding_energy_eV": {"r²SCAN": 396.73, "RPBE": 396.75, "PBEsol": 396.96}, "shifts": [{"from": "free NH3's N bonded to 3 H", "eV": {"r²SCAN": -5.02, "RPBE": -5.11, "PBEsol": -4.72}, "initial-state_part_in_r²SCAN_eV": 0.2, "final-state_part_in_r²SCAN_eV": -5.22}], "in_r²SCAN": {"bader_charge_without_and_with_the_hole_e": [-2.12, -1.68], "species'_gain_of_bader_electrons_with_the_hole": 0.56, "correction_for_the_hole's_images_already_included_eV": 0.0}}, {"line": "Ti 2p3/2", "atom": "Ti2", "which_is": "surface Ti bonded to 8 Si, and to N of the species", "atoms_like_it_with_itself": 1, "bond_lengths_ang": {"Si": "2.54 to 2.98", "species N": [2.48]}, "height_over_the_clean_face's_outermost_heavy_atom_ang": -0.1, "binding_energy_eV": {"r²SCAN": 453.87, "RPBE": 453.88, "PBEsol": 453.86}, "shifts": [{"from": "the substrate's own line", "eV": {"r²SCAN": 0.52, "RPBE": 0.49, "PBEsol": 0.5}, "initial-state_part_in_r²SCAN_eV": 0.91, "final-state_part_in_r²SCAN_eV": -0.39}], "in_r²SCAN": {"bader_charge_without_and_with_the_hole_e": [1.26, 0.86], "correction_for_the_hole's_images_already_included_eV": 0.0}}, {"line": "Si 2p3/2", "atom": "Si3", "which_is": "surface Si bonded to 2 Si and 3 Ti, and to N of the species", "atoms_like_it_with_itself": 2, "bond_lengths_ang": {"Si": [2.44, 2.48], "Ti": [2.55, 2.59, 2.69], "species N": [1.75]}, "height_over_the_clean_face's_outermost_heavy_atom_ang": -0.1, "binding_energy_eV": {"r²SCAN": 99.54, "RPBE": 99.59, "PBEsol": 99.68}, "shifts": [{"from": "the substrate's own line", "eV": {"r²SCAN": 0.56, "RPBE": 0.51, "PBEsol": 0.52}, "initial-state_part_in_r²SCAN_eV": 0.46, "final-state_part_in_r²SCAN_eV": 0.1}], "in_r²SCAN": {"bader_charge_without_and_with_the_hole_e": [0.34, -0.28], "range_of_the_like_atoms'_initial-state_shifts_from_this_one_eV": [0.0, 0.09], "correction_for_the_hole's_images_already_included_eV": 0.0}}, {"line": "Ti 2p3/2", "atom": "Ti4", "which_is": "surface Ti bonded to 6 Si, and to N of the species", "atoms_like_it_with_itself": 1, "bond_lengths_ang": {"Si": [2.48, 2.61, 2.64, 2.71, 2.82, 2.84], "species N": [2.28]}, "height_over_the_clean_face's_outermost_heavy_atom_ang": -0.1, "binding_energy_eV": {"r²SCAN": 453.88, "RPBE": 453.89, "PBEsol": 453.86}, "shifts": [{"from": "the substrate's own line", "eV": {"r²SCAN": 0.53, "RPBE": 0.49, "PBEsol": 0.5}, "initial-state_part_in_r²SCAN_eV": 0.84, "final-state_part_in_r²SCAN_eV": -0.31}], "in_r²SCAN": {"bader_charge_without_and_with_the_hole_e": [1.28, 0.88], "correction_for_the_hole's_images_already_included_eV": 0.0}}], "agreement_of_the_functionals": {"shifts_whose_sign_they_agree_on": 4, "shifts_whose_sign_they_disagree_on": 0, "their_mean_span": "0.13 eV, or 8% of the shifts' mean size"}, "clean_face's_top_atoms'_binding_energies_in_r²SCAN_eV": ["Si bonded to 2 Si and 4 Ti, 0.1 Å deep: 99.04", "Ti bonded to 8 Si, 0.1 Å deep: 453.74", "Ti bonded to 10 Si, 2.2 Å deep: 453.35", "Ti bonded to 10 Si, 2.1 Å deep: 453.68", "Si bonded to 2 Si and 5 Ti, 2.2 Å deep: 99.11"], "structure": {"about": "In Å, with z along the outward normal. The atoms with lines are numbered, and the rest of the species and the slab's nearest atoms follow.", "cell_ang": [[12.547, 0.0, 0.0], [-1.763, 12.492, 0.0], [0.0, 0.0, 18.0]], "atoms": ["N1 0.00 0.00 0.00", "Ti2 -1.75 1.55 -0.83", "Si3 -1.16 -0.96 -0.89", "Ti4 1.54 -1.45 -0.84", "Si 1.00 1.20 -0.79", "Si -1.35 0.27 -2.98", "Si 1.28 -0.20 -2.97", "Si -3.63 -0.76 -0.80", "Si -2.29 2.89 -2.92", "Ti -0.49 -2.36 -2.91", "Si 2.21 -2.82 -2.96", "Si 2.54 -3.89 -0.81", "Ti -2.67 -3.19 -0.84", "Si 0.01 3.60 -0.76", "Si 3.51 0.41 -0.76", "Si 4.31 -1.97 -0.75", "Si -2.67 4.23 -0.77", "Si 0.01 -3.85 -0.83", "Si -4.51 2.30 -0.84", "Si -3.20 -1.84 -2.96", "Ti 0.43 2.34 -2.98", "Ti -4.06 0.77 -2.89", "Ti 4.02 -0.78 -2.98"]}, "run_times": ["the ground state of a slab in VASP, in PBEsol and then RPBE and then r²SCAN (97 atoms): 3,024 s on 16 vCPUs (AMD EPYC).", "a core hole of a slab in VASP, in PBEsol and then RPBE and then r²SCAN, 4 runs (97 atoms): 2,175 to 3,411 s each on 16 vCPUs (AMD EPYC, Intel Xeon)."]}